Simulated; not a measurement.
{"formula": "Na3Cr3TaS8", "space_group": "C2/m", "property": "band gap", "method": {"name": "HSE06, without phonons or spin–orbit coupling", "program": "dft", "known_error": "In our tests on 44 magnetic insulators of 3d metals, HSE06 missed the measured gap, mostly an edge of absorption, by 0.7 eV on average, and was usually too wide."}, "notes": ["The least direct gap is taken within one spin.", "HSE06 can open a false gap in a magnetic chalcogenide, pnictide or intermetallic compound of V, Cr, Fe, Co or Ni that is really a metal, or make a real gap far too wide: in one of our tests three times the measured one.", "HSE06 with spin–orbit coupling isn't set up here for magnets.", "Spin–orbit coupling, which is left out, may change this gap.", "Coordinates of k are in the reciprocal axes of the conventional cell.", "The remaining notes are on the crystal's structure and ground state.", "Without a U, r²SCAN can turn an insulating sulfide or selenide with moments into a metal, as r²SCAN did GaV₄S₈ in our tests, though most such metals had no gap in HSE06 either.", "r²SCAN can give a metal moments that are too large, or that the real one lacks, and can choose the wrong order."], "values": {"band_gap_eV": 0.21, "gap_type": "indirect", "valence_top_at": "zone-boundary point k = (0.5, 0.5, 0)", "conduction_bottom_at": "Γ", "least_direct_gap_eV": 0.37, "least_direct_gap_at": "zone-boundary point k = (0, 0, 0.5)", "band_gap_with_spin_orbit_eV": null}, "structure": {"cell": {"a": 26.849, "b": 7.04, "c": 12.128, "beta": 98.44}, "sites": [["Na", "2a", 0, 0, 0], ["Na", "2d", 0, 0.5, 0.5], ["Na", "4e", 0.25, 0.25, 0], ["Na", "4f", 0.25, 0.25, 0.5], ["Na", "4i", 0.2479, 0, 0.7512], ["Na", "8j", 0.0009, 0.2449, 0.745], ["Cr", "4i", 0.1249, 0, 0.3733], ["Cr", "4i", 0.3747, 0, 0.1271], ["Cr", "8j", 0.1246, 0.2499, 0.1254], ["Cr", "8j", 0.1254, 0.2509, 0.6256], ["Ta", "4i", 0.1245, 0, 0.8946], ["Ta", "4i", 0.3741, 0, 0.6451], ["S", "4i", 0.0742, 0, 0.1912], ["S", "4i", 0.0764, 0, 0.6947], ["S", "4i", 0.1746, 0, 0.5567], ["S", "4i", 0.1788, 0, 0.0714], ["S", "4i", 0.3256, 0, 0.445], ["S", "4i", 0.326, 0, 0.9425], ["S", "4i", 0.4255, 0, 0.3091], ["S", "4i", 0.4296, 0, 0.8202], ["S", "8j", 0.0725, 0.2586, 0.9448], ["S", "8j", 0.0757, 0.2492, 0.4405], ["S", "8j", 0.1755, 0.2505, 0.8104], ["S", "8j", 0.1782, 0.2433, 0.304]], "relaxed_in": "r²SCAN", "starting_structure": "a calculated one from the Alexandria database"}, "ground_state": {"method": "r²SCAN", "program": "dft", "energy_above_hull_meV_per_atom": 41, "band_gap_eV": 0.0, "band_gap_with_spin_orbit_eV": 0.0, "magnetic_order": "ferrimagnetic"}, "notes_on_the_results": {"notes": ["Both edges belong to the majority spin.", "The remaining notes are on the crystal's structure and ground state.", "The crystal's relaxation began in space group R-3m with 15 atoms in the primitive cell, and didn't keep that symmetry.", "Against the structure on which the magnetic orders were first compared, the lowest one's relaxation shifts atoms by up to 0.25 Å.", "The ground state's Fermi level lies about 0.4 eV above a gap of about 0.9 eV, with 4 electrons between them for every 60 atoms."]}, "run_times": {"this_property": ["HSE06 single point with band energies, 4 runs (60 atoms, 6 k-points, spin-polarised): from 3.2 min to 6.8 min (both of those: bands at 3 k-points) on 32 vCPUs (Intel Xeon), summing to 18 min.", "PBEsol+U single point, 5 runs (60 atoms, 4 k-points, spin-polarised): 3.4 to 4.7 min each on 4 vCPUs (Intel Xeon), summing to 21 min.", "PBEsol+U single point (60 atoms, 4 k-points, spin-polarised): 5.2 min on 16 vCPUs (Intel Xeon).", "PBEsol+U search for the lowest filling of the orbitals (60 atoms, 4 k-points, spin-polarised, light settings): 13 min on 16 vCPUs (Intel Xeon).", "PBEsol+U single point, 3 runs (60 atoms, 4 k-points, spin-polarised): 51 to 91 s each on 4 vCPUs (Intel Xeon), summing to 3.9 min.", "Together these used 16 vCPU-hours."]}}